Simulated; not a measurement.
{"formula": "Ca2Mg(PO4)2·2H2O", "space_group": "P-1", "property": "point defect", "of": {"defect": "interstitial Mg"}, "method": {"name": "r²SCAN supercell at one k-point, searched from several starting structures in PBEsol, corrected for its size, and set against HSE06's band edges", "program": "VASP 6.6.1, with our DFT code for the band edges and the permittivity, and pydefect 0.10.1 for the correction"}, "notes": ["Charges from +2 to 0 were calculated, in a supercell of 95 atoms whose images lie 10.1 Å apart. There, at one mean-value k-point, away from Γ, VASP relaxed seven defect structures with PBEsol, and then, with r²SCAN, the best at each charge that the defect held. A relaxation stops, often at its first step in the second functional, once it is predicted to gain under 4 meV more in the first or 8 meV in the second, and that gain is counted. One that runs out of steps may have up to 50 meV left. The size correction (after Kumagai and Oba) uses a static permittivity of 7.0 to 9.0 by axis.", "Only its likeliest places were calculated, so a lower one may have been missed. Only the nearest neighbours are listed, so longer bonds may be left out. HSE06 often makes so wide a gap too narrow, by a few tenths of an eV or, in the widest, by over 2 eV, so levels may lie further from one edge or both than is given, and one just inside the true gap may be missed. The edges' error also passes into the formation energies of charged states, and of those with a shallow or localised carrier.", "The remaining notes are on the crystal's structure and ground state.", "The gap in r²SCAN is typically 20 to 30% too narrow, by our tests."], "caution": "Some of these results are doubtful; see the notes after them.", "structure": {"cell": {"a": 5.438, "b": 5.718, "c": 6.779, "alpha": 107.44, "beta": 97.22, "gamma": 108.65}, "sites": [["Ca", "2i", 0.3479, 0.6987, 0.2391], ["Mg", "1a", 0, 0, 0], ["H", "2i", 0.0803, 0.1698, 0.6831], ["H", "2i", 0.1457, 0.1231, 0.3974], ["P", "2i", 0.3359, 0.6658, 0.7559], ["O", "2i", 0.0686, 0.9497, 0.2779], ["O", "2i", 0.1063, 0.666, 0.8719], ["O", "2i", 0.2799, 0.3769, 0.6144], ["O", "2i", 0.3655, 0.8425, 0.6244], ["O", "2i", 0.4038, 0.2543, 0.0713]], "relaxed_in": "r²SCAN", "starting_structure": "a measured one from the Crystallography Open Database"}, "values": {"host_band_gap_eV": 7.47, "stable_charges": [2, 0], "further_charges_may_be_stable": true, "transition_levels": [{"charges": "+2/0", "above_valence_band_eV": 4.07, "below_conduction_band_eV": 3.41}], "formation_energy_with_fermi_level_at_valence_band_top_eV": {"+2": -2.32, "+1": 2.73, "0": 5.81}, "formation_energy_with_fermi_level_in_mid_gap_eV": 5.15, "growth_for_these_energies": {"favours_the_defect": "most", "chemical_potentials_from_elements_at_0_K_eV": {"Mg": -4.42}, "in_equilibrium_with": ["H₂ gas at 1000 K and 1 bar", "solid Ca₅(PO₄)₃(OH) from the Materials Project", "solid Mg₂(PO₄)(OH) from the Materials Project", "solid Mg₇(PO₄)₂(OH)₈ from the Materials Project"]}, "opposite_growth": {"chemical_potentials_from_elements_at_0_K_eV": {"Mg": -5.8}, "in_equilibrium_with": ["O₂ gas at 1000 K and 1 bar", "solid H₂O from the Materials Project", "solid CaHPO₄ from the Materials Project"], "adds_to_formation_energy_eV": 1.38}}, "ground_state": {"method": "r²SCAN", "program": "our DFT code", "energy_above_hull_meV_per_atom": 0, "magnetic_order": "none"}, "notes_on_the_results": {"notes": ["Aligned by the mean electrostatic potential, HSE06's valence-band top lies 0.83 eV below r²SCAN's, and its conduction-band bottom 0.30 eV above r²SCAN's, whose gap is 6.35 eV with the supercell's settings. Unless it is said below, a deep level stays put while those edges move, so its depth changes by that edge's shift.", "The level (+2/0) takes more than one electron at once (negative U), and there the charge +1 lies 0.98 eV higher.", "At a charge of +2, it has 5 O at 1.91 to 2.29 Å and 1 H at 2.21 Å, and one H atom has moved 1.0 Å away from it. At a charge of 0, it has 1 H at 1.72 Å and 4 O at 1.89 to 2.08 Å, and one H atom has moved 2.3 Å off its site.", "From its element at 0 K, whatever else that would form, it costs 4.42 eV less.", "No run was made at a negative charge, since the search stops where PBEsol shows no level of the defect's own for more electrons, so such a state isn't ruled out.", "H₂ and O₂ are taken as no richer than at 1000 K and 1 bar, and all else is at 0 K. With the Fermi level less than 1.16 eV above the valence-band top its energy is below zero, so it would form until it had pushed the Fermi level back."], "on_the_method": {"known_error": "This sort of defect wasn't checked systematically, but donors' levels deeper than 0.1 eV were 0.4 eV from measured ones on average, and anion vacancies' 0.6 eV; formation energies were 0.5 eV off for Schottky and Frenkel pairs, nearly all in halides, and a like calculation of neutral oxygen vacancies was 0.8 eV off."}}, "run_times": {"this_property": ["Our DFT code, r²SCAN single point (19 atoms, 60 k-points): 15 s on 4 vCPUs (Intel Xeon).", "Our DFT code, HSE06 single point with band energies (19 atoms, 36 k-points, bands at 1 k-point): 45 s on 16 vCPUs (Intel Xeon).", "Our DFT code, r²SCAN single point with band energies (19 atoms, 120 k-points, bands at 4 k-points): 6 s on 16 vCPUs (Intel Xeon).", "Our DFT code, r²SCAN DFPT Γ-point phonons, permittivity and Born charges with their ground state (19 atoms, 60 k-points, further k-points of its own for the field's response): 32 s on 16 vCPUs (AMD EPYC).", "pydefect, finite-size charge corrections, 7 runs: 3 to 4 s each on 4 vCPUs (Intel Xeon), summing to 25 s.", "Its runs, timed or not, include those on the perfect crystal, and any on an element, but not those behind its hull of competing phases."]}}